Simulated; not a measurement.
{"formula": "Al(SO4)F", "space_group": "C2/c", "property": "lattice thermal conductivity", "of": {"temperature_K": 600}, "method": {"name": "the phonons' Boltzmann equation with three-phonon, four-phonon and isotope scattering, and wave-like tunnelling between branches, on forces from r²SCAN", "program": "The DFT code, phono3py 4.13 and FourPhonon 1.3, with our own scripts for the force constants", "known_error": "In our test of r²SCAN near 300 K on 44 crystals that are bonded in three dimensions, it lay typically 13% above single crystals' measured values and 50% above polycrystals', and one in ten was off by a factor of 2."}, "notes": ["The crystal is taken as perfectly ordered, and any mixing of its elements on one kind of site, as in a solid solution, would usually lower the conductivity, and greatly if their masses differ widely.", "The conductivity is a mean over directions, for the perfect lattice as it is at 0 K, whether or not that survives to this temperature.", "The force constants were fitted to the forces in 100 randomly displaced supercells, with Born charges found by perturbation theory with r²SCAN.", "The strongest bonds set the cubic forces' share, which says little of a loosely held atom.", "The carriers' medians are weighted by the heat that each mode carries, and that of the free path needn't be the product of the other two. These medians follow whichever modes still carry the heat, so more scattering can raise them.", "Branches are counted from the lowest at each wavevector.", "The phonons' mesh has 490 wavevectors, and a listed mode's share of the heat is that of all its equivalent wavevectors together. The modes nearest Γ also stand for the longer waves that the mesh misses, so their shares, and those of the lowest frequencies, depend on the mesh. The four-phonon rates are sampled at random, so the lifetime and share of a mode that is scattered mostly that way can be far off.", "Tunnelling between branches is in the conductivity, and is left out of the shares of the heat and of the medians.", "An element's sites are numbered in the order in which the structure lists them.", "Wavevectors q are in the reciprocal axes of the conventional cell.", "The remaining notes are on the crystal's structure and ground state.", "The gap in r²SCAN is typically 20 to 30% too narrow, by our tests."], "structure": {"cell": {"a": 6.549, "b": 7.651, "c": 6.81, "beta": 116.28}, "sites": [["Al", "4a", 0, 0, 0], ["S", "4e", 0, 0.3356, 0.25], ["O", "8f", 0.0803, 0.2257, 0.1201], ["O", "8f", 0.187, 0.448, 0.3962], ["F", "4e", 0, 0.9234, 0.25]], "relaxed_in": "r²SCAN", "starting_structure": "a calculated one from the Open Quantum Materials Database"}, "values": {"conductivity_W_per_m_K": 3.6, "conductivity_by_axis_W_per_m_K": {"a": 3.4, "b": 3.2, "c": 4.0}, "principal_conductivities_W_per_m_K": [3.2, 3.4, 4.3], "isotopically_pure_conductivity_W_per_m_K": 3.6, "conductivity_in_100_nm_grains_W_per_m_K": 3.4, "conductivity_by_axis_within_one_100_nm_grain_W_per_m_K": {"a": 3.2, "b": 3.0, "c": 3.7}, "frequency_below_which_heat_is_carried_in_100_nm_grains_cm-1": {"50%": 146, "90%": 469}, "percent_of_heat_by_the_lowest_three_branches_in_100_nm_grains": 43, "lattice_thermal_diffusivity_mm2_per_s": 1.1, "isochoric_heat_capacity_MJ_per_m3_K": 3.21, "heat_carriers": {"median_free_path_nm": 2.9, "median_speed_km_per_s": 3.6, "median_lifetime_ps": 0.97, "percent_of_heat_capacity_that_carries_half_the_heat": 4.8}, "frequency_below_which_heat_is_carried_cm-1": {"50%": 134, "90%": 466}, "percent_of_heat_by_frequency_cm-1": {"0 to 100": 36, "100 to 200": 31, "200 to 300": 10, "300 to 400": 8, "400 to 500": 9, "500 to 600": 3, "over 600": 4}, "percent_of_heat_by_branch": {"1": 15, "2": 19, "3": 10, "4": 12, "5": 5, "6": 2, "7 to 42": 36}, "modes_that_carry_the_most_heat": [{"branch": 4, "at": "q = (0, 0, 1/7)", "equivalent_wavevectors": 2, "frequency_cm-1": 62, "speed_km_per_s": 7.5, "lifetime_ps": 12, "percent_of_heat": 4.2}, {"branch": 2, "at": "q = (0, 0, 1/7)", "equivalent_wavevectors": 2, "frequency_cm-1": 41, "speed_km_per_s": 5.3, "lifetime_ps": 11, "percent_of_heat": 2.0}, {"branch": 2, "at": "q = (1/7, 1/5, 0)", "equivalent_wavevectors": 4, "frequency_cm-1": 51, "speed_km_per_s": 3.8, "lifetime_ps": 7.4, "percent_of_heat": 1.3}, {"branch": 1, "at": "q = (1/7, 0, 0)", "equivalent_wavevectors": 2, "frequency_cm-1": 33, "speed_km_per_s": 3.9, "lifetime_ps": 11, "percent_of_heat": 1.1}, {"branch": 1, "at": "q = (0, 1/5, 1/7)", "equivalent_wavevectors": 4, "frequency_cm-1": 51, "speed_km_per_s": 4.2, "lifetime_ps": 4.7, "percent_of_heat": 1.1}, {"branch": 3, "at": "q = (0, 1/5, 0)", "equivalent_wavevectors": 2, "frequency_cm-1": 61, "speed_km_per_s": 6.7, "lifetime_ps": 2.7, "percent_of_heat": 1.0}, {"branch": 1, "at": "q = (1/7, 1/5, 0)", "equivalent_wavevectors": 4, "frequency_cm-1": 40, "speed_km_per_s": 4.4, "lifetime_ps": 4.0, "percent_of_heat": 1.0}, {"branch": 2, "at": "q = (0, 1/5, 0)", "equivalent_wavevectors": 2, "frequency_cm-1": 40, "speed_km_per_s": 4.7, "lifetime_ps": 5.1, "percent_of_heat": 0.9}], "heat_capacity_weighted_anharmonic_linewidth_percent_of_frequency": 3.5, "cubic_forces_at_classical_thermal_displacements_percent_of_harmonic": 17, "four_phonon_percent_of_heat_carrying_phonons_scattering": 31, "tunnelling_percent_of_conductivity": 19}, "ground_state": {"method": "r²SCAN", "program": "dft", "energy_above_hull_meV_per_atom": 0, "magnetic_order": "none"}, "notes_on_the_results": {"notes": ["The direction of the lowest principal value lies along b.", "The conductivity would be 61% higher without four-phonon scattering, and 2% lower in the relaxation-time approximation.", "Our own correction for the longest sound waves, which phono3py's mesh samples poorly, gives 6% of the conductivity.", "The grains' walls are taken to scatter every phonon. The conductivity in grains includes 0.69 W/(m K) of tunnelling, which was calculated again with the walls' scattering added to the modes' widths. The values by axis within one grain include tunnelling.", "Tunnelling isn't calculated again for the mean values without four-phonon scattering and with one isotope of each element, but is held at 0.69 W/(m K).", "By the fitted force constants, the lowest optical mode at Γ is 47 cm⁻¹, with 86% of its kinetic energy on O (58% on O2 and 28% on O1); and the lowest mode of the waves that double the cell, at q = (1/2, 1/2, 1/2), is 65 cm⁻¹, with 85% of its kinetic energy on O (51% on O2 and 35% on O1). A mode can be low because its atoms are heavy, so these shares needn't show which atom is held most loosely.", "A separate calculation of its harmonic spectrum, by frozen waves, found no imaginary mode at its own wavevectors.", "The remaining notes are on the crystal's structure and ground state.", "The crystal's relaxation began in space group P-1 with 14 atoms in the primitive cell, and ended within 0.03 Å of the higher symmetry of space group C2/c."]}, "run_times": {"this_property": ["Drawing of randomly displaced supercells: 2 s on 4 vCPUs (Intel Xeon).", "r²SCAN single point, 52 runs: from 6 s (56 atoms, 2×2×2 k-mesh) to 14 s (70 atoms, 2×2×2 k-mesh) on 16 vCPUs, summing to 7.3 min.", "r²SCAN single point, 52 runs: from 11 s (42 atoms, 4 k-points) to 21 s (70 atoms, 4 k-points) on 4 vCPUs (AMD EPYC), summing to 14 min.", "r²SCAN DFPT permittivity and Born charges with their ground state (14 atoms, 72 k-points, further k-points of its own for the field's response): 14 s on 16 vCPUs (AMD EPYC).", "phono3py and FourPhonon, phonon Boltzmann transport with three-phonon scattering and randomly sampled four-phonon processes, after a fit of force constants to given forces (14 atoms, 490 three-phonon q-points): 6.0 min on 16 vCPUs (Intel Xeon).", "Together these used 4.5 vCPU-hours."]}}